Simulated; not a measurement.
{"formula": "Y2NiPtBi2", "space_group": "Pm", "property": "Bader charges", "method": {"name": "r²SCAN, with Bader's analysis of the density", "program": "our DFT code", "known_error": "In our tests on over 100 crystals, our DFT code's and VASP's mean charges of an element differed by 0.01 e in the median, and by about 0.3 e at most, in perchlorates, where our DFT code's match a calculation with all the electrons."}, "notes": ["Sites are numbered by element in the order of the structure's list, and are given only where an element's atoms differ by 0.05 e or more.", "A Bader charge is not an oxidation state: in a salt it's usually smaller, and in an alloy it also counts how the atoms share the space.", "Our own script averages the atoms' charges, and gives any maximum of the density on a bond between two like atoms of a non-metal or metalloid to those atoms.", "Electrons between the atoms, as in an electride, count as an atom's unless the density has a maximum there.", "The values leave out spin–orbit coupling."], "caution": "The crystal's structure or ground state is in some doubt; see the notes after the results.", "structure": {"cell": {"a": 8.076, "b": 4.655, "c": 15.436, "beta": 99.9}, "sites": [["Y", "1a", 0, 0, 0], ["Y", "1a", 0.2462, 0, 0.752], ["Y", "1a", 0.4948, 0, 0.5022], ["Y", "1a", 0.7468, 0, 0.2447], ["Y", "1b", -0.0003, 0.5, 0.5021], ["Y", "1b", 0.2447, 0.5, 0.245], ["Y", "1b", 0.4979, 0.5, 0.0013], ["Y", "1b", 0.7519, 0.5, 0.7528], ["Ni", "1a", 0.1842, 0, 0.5645], ["Ni", "1a", 0.686, 0, 0.06], ["Ni", "1a", 0.9367, 0, 0.8147], ["Ni", "1b", 0.1844, 0.5, 0.0601], ["Pt", "1a", 0.434, 0, 0.3111], ["Pt", "1b", 0.4364, 0.5, 0.814], ["Pt", "1b", 0.6854, 0.5, 0.5642], ["Pt", "1b", 0.9346, 0.5, 0.3112], ["Bi", "1a", 0.1234, 0, 0.3796], ["Bi", "1a", 0.3707, 0, 0.1186], ["Bi", "1a", 0.6337, 0, 0.8788], ["Bi", "1a", 0.8828, 0, 0.6302], ["Bi", "1b", 0.1162, 0.5, 0.8775], ["Bi", "1b", 0.3632, 0.5, 0.6239], ["Bi", "1b", 0.6221, 0.5, 0.3745], ["Bi", "1b", 0.8713, 0.5, 0.1184]], "relaxed_in": "r²SCAN", "starting_structure": "a calculated one from the Open Quantum Materials Database"}, "values": {"mean_charges_e": {"Y": 1.69, "Ni": -0.82, "Pt": -1.53, "Bi": -0.51}, "charges_of_unlike_sites_e": {"Y1": 1.62, "Y2": 1.69, "Y3": 1.72, "Y4": 1.72, "Y5": 1.68, "Y6": 1.72, "Y7": 1.66, "Y8": 1.69, "Bi1": -0.35, "Bi2": -0.7, "Bi3": -0.49, "Bi4": -0.52, "Bi5": -0.66, "Bi6": -0.52, "Bi7": -0.16, "Bi8": -0.69}, "mean_basin_volumes_Å3": {"Y": 16.1, "Ni": 18.9, "Pt": 27.5, "Bi": 32.1}}, "ground_state": {"method": "r²SCAN", "program": "our DFT code", "energy_above_hull_meV_per_atom": 11, "magnetic_order": "none"}, "notes_on_the_results": {"notes": ["The remaining notes are on the crystal's structure and ground state.", "The ground state's bands, in r²SCAN, touch or overlap only slightly, and that functional can close a real gap."]}, "run_times": {"this_property": ["Our DFT code, r²SCAN single point with Bader charges (24 atoms, 162 k-points): 58 s on 16 vCPUs (AMD EPYC)."]}}